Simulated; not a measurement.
{"formula": "TaRu2Rh", "space_group": "P4/mmm", "property": "plasma frequency and Fermi velocity", "method": {"name": "r²SCAN", "program": "The DFT code and BoltzTraP2 26.3.1", "known_error": "In our tests on 28 metals, its plasma frequencies missed the measured ones by 13% in the median and were mostly too high, most of all in the magnets Fe and FeSn, at 1.7 and 2.6 times the measured."}, "notes": ["BoltzTraP2 interpolated the bands from 320 irreducible k-points. The sums over the Fermi surface are at 300 K, without spin–orbit coupling. The plasma frequency is Drude's, unscreened. All electrons are taken to have one mean free path λ, which isn't calculated. Correlations that make electrons heavier are left out."], "values": {"plasma_frequency_eV": 6.91, "rms_fermi_velocity_1e5_m_per_s": 5.34, "resistivity_times_mean_free_path_1e-16_ohm_m2": 5.97, "lowest_plasma_frequency_eV": 6.82, "highest_plasma_frequency_eV": 6.96, "resistivity_times_mean_free_path_along_best_axis_1e-16_ohm_m2": 5.85, "resistivity_times_mean_free_path_along_worst_axis_1e-16_ohm_m2": 6.22}, "structure": {"cell": {"a": 3.855, "c": 3.895}, "sites": [["Ta", "1a", 0, 0, 0], ["Ru", "2e", 0, 0.5, 0.5], ["Rh", "1c", 0.5, 0.5, 0]], "relaxed_in": "r²SCAN", "starting_structure": "a calculated one from the Alexandria database"}, "ground_state": {"method": "r²SCAN", "program": "dft", "energy_above_hull_meV_per_atom": 40, "magnetic_order": "none"}, "notes_on_the_results": {"notes": ["The plasma frequency is 6.96 eV in the ab plane and 6.82 along c, with a root mean square of 6.91. On their own k-mesh, these sums have 0.93 states per eV and atom at the Fermi level.", "The resistivity times λ is 5.85 × 10⁻¹⁶ Ω m² in the ab plane and 6.22 along c, with a harmonic mean of 5.97."]}, "run_times": {"this_property": ["r²SCAN single point with band energies, 3 runs (4 atoms, 686 k-points): from 7 s (bands at 128 k-points) to 11 s (bands at 320 k-points) on 4 vCPUs (AMD EPYC), summing to 28 s.", "BoltzTraP2, band interpolation and Boltzmann transport, 2 runs (4 atoms, 7 bands): 10 s (128 irreducible k-points) and 12 s (320 irreducible k-points) on 4 vCPUs (AMD EPYC).", "Together these used 3.3 vCPU-minutes."]}}